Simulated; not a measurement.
{"formula": "C4H14Cl2N2O6Zn", "space_group": "C2/c", "property": "electric field gradients and quadrupole couplings", "method": {"name": "r²SCAN+rVV10", "program": "dft", "known_error": "In our tests on 74 crystals, 83 quadrupole couplings of various elements lay typically 10% from the measured ones, and within 25% four times in five, though small ones can be far off."}, "notes": ["The gradients are for atoms at rest. Vzz is the tensor's principal value of largest size. A coupling is the size of eQVzz/h, for the isotope's tabulated quadrupole moment Q (Stone, IAEA, INDC(NDS)-0833, 2021). A site's number counts its element's sites in the structure's order.", "Our tests had no ²H, and no ¹⁴N in a molecule. Where water or a CH₃, NH₃ or NH₄ group turns, a measured coupling is an average, and can be far smaller.", "The remaining notes are on the crystal's structure and ground state.", "In a crystal of molecules, the gap in r²SCAN+rVV10 was typically 35 to 45% narrower than by G₀W₀ in our tests."], "caution": "Some of these results are doubtful; see the notes after them.", "values": {"sites": {"N": {"Vzz_1e21_V_per_m2": 2.79, "asymmetry": 0.44, "isotope": "14N", "quadrupole_coupling_size_MHz": 1.38, "highest_NQR_line_MHz": 1.19}, "H1": {"Vzz_1e21_V_per_m2": 2.74, "asymmetry": 0.07, "isotope": "2H", "quadrupole_coupling_size_MHz": 0.19, "highest_NQR_line_MHz": 0.146}, "H2": {"Vzz_1e21_V_per_m2": 2.59, "asymmetry": 0.06, "isotope": "2H", "quadrupole_coupling_size_MHz": 0.179, "highest_NQR_line_MHz": 0.137}, "H3": {"Vzz_1e21_V_per_m2": 3.06, "asymmetry": 0.03, "isotope": "2H", "quadrupole_coupling_size_MHz": 0.212, "highest_NQR_line_MHz": 0.16}, "H4": {"Vzz_1e21_V_per_m2": 2.39, "asymmetry": 0.06, "isotope": "2H", "quadrupole_coupling_size_MHz": 0.165, "highest_NQR_line_MHz": 0.127}, "H5": {"Vzz_1e21_V_per_m2": 2.31, "asymmetry": 0.05, "isotope": "2H", "quadrupole_coupling_size_MHz": 0.16, "highest_NQR_line_MHz": 0.122}, "H6": {"Vzz_1e21_V_per_m2": 3.34, "asymmetry": 0.13, "isotope": "2H", "quadrupole_coupling_size_MHz": 0.231, "highest_NQR_line_MHz": 0.18}, "H7": {"Vzz_1e21_V_per_m2": 3.65, "asymmetry": 0.11, "isotope": "2H", "quadrupole_coupling_size_MHz": 0.253, "highest_NQR_line_MHz": 0.197}, "Zn": {"Vzz_1e21_V_per_m2": 3.17, "asymmetry": 0.68, "isotope": "67Zn", "quadrupole_coupling_size_MHz": 9.35, "highest_NQR_line_MHz": 2.61}, "C1": {"Vzz_1e21_V_per_m2": 3.9, "asymmetry": 0.33}, "C2": {"Vzz_1e21_V_per_m2": 3.38, "asymmetry": 0.26}, "O1": {"Vzz_1e21_V_per_m2": -10.8, "asymmetry": 0.9, "isotope": "17O", "quadrupole_coupling_size_MHz": 6.66, "highest_NQR_line_MHz": 1.79}, "O2": {"Vzz_1e21_V_per_m2": -12.8, "asymmetry": 0.51, "isotope": "17O", "quadrupole_coupling_size_MHz": 7.9, "highest_NQR_line_MHz": 2.26}, "O3": {"Vzz_1e21_V_per_m2": -12.9, "asymmetry": 0.85, "isotope": "17O", "quadrupole_coupling_size_MHz": 7.99, "highest_NQR_line_MHz": 2.17}, "Cl": {"Vzz_1e21_V_per_m2": 10.4, "asymmetry": 0.14, "Vzz_axis": "towards a neighbouring Zn", "isotope": "35Cl", "quadrupole_coupling_size_MHz": 20.5, "highest_NQR_line_MHz": 10.3}}}, "structure": {"cell": {"a": 14.216, "b": 6.828, "c": 12.577, "beta": 118.3}, "sites": [["N", "8f", 0.157, 0.232, 0.131], ["H", "8f", 0.0042, 0.1881, -0.0152], ["H", "8f", 0.0216, 0.0987, 0.1255], ["H", "8f", 0.1772, 0.3307, 0.0838], ["H", "8f", 0.1878, 0.0963, 0.1254], ["H", "8f", 0.1943, 0.2759, 0.2214], ["H", "8f", 0.1909, 0.2387, 0.567], ["H", "8f", 0.2061, 0.3848, 0.3952], ["Zn", "4e", 0, 0.7182, 0.25], ["C", "8f", 0.0091, 0.4014, 0.3983], ["C", "8f", 0.0403, 0.2188, 0.0811], ["O", "8f", 0.0549, 0.4749, 0.6761], ["O", "8f", 0.1086, 0.4158, 0.4539], ["O", "8f", 0.2385, 0.1441, 0.6275], ["Cl", "8f", 0.1362, 0.0849, 0.8632]], "relaxed_in": "r²SCAN+rVV10", "starting_structure": "a measured one from the Crystallography Open Database"}, "ground_state": {"method": "r²SCAN+rVV10", "program": "dft", "energy_above_hull_meV_per_atom": 77, "magnetic_order": "none"}, "notes_on_the_results": {"notes": ["Among the atoms of Cl, Vzz lies along 2 different directions.", "By Löwdin's projections, Cl's p orbital along the axis of Vzz holds 1.81 electrons, and the two across it 1.95 each on average. These counts move charge from anions to cations, so they compare only between sites with like neighbours, and to about 0.03 electron. In our tests an imbalance of under 0.2 electron followed the gradient poorly.", "Where the asymmetry is near 1, Vzz's sign and axis say little.", "The remaining notes are on the crystal's structure and ground state.", "Its volume ends 6% smaller than in the measured structure from which it began. The calculation leaves out thermal and zero-point expansion."]}, "run_times": {"this_property": ["r²SCAN+rVV10 single point with electric field gradients (58 atoms, 81 k-points): 11 s on 16 vCPUs (AMD EPYC).", "r²SCAN+rVV10 single point (58 atoms, 81 k-points): 16 s on 16 vCPUs (AMD EPYC).", "Together these used 7.2 vCPU-minutes."]}}